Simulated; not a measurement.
{"formula": "NaLaNiWO6", "space_group": "P2_1/m", "property": "surface energy and band edges", "of": {"face": "(1 0 0)", "termination": "2 O, with O at 0.87 Å and LaNiW at 1.33 Å beneath it as cut"}, "method": {"name": "r²SCAN+U (U = 2.4 eV on Ni and 3 eV on W) on a slab, with HSE06 for the band edges that are marked so", "program": "dft", "known_error": "Magnets with a gap are untested, and on ten faces of other crystals ionisation energies were on average 0.8 eV too low in r²SCAN and 0.4 eV off in HSE06, and up to 1.7 and 1.1 too low. No slab in those tests had a U."}, "notes": ["The slab was started in the crystal's magnetic order, and no other was tried at the face.", "The band edges are the crystal's own, and leave out the face's states in the gap.", "The moments are sizes, for each element's outermost atoms, however deep those lie. Each is within a sphere whose radius is about 0.4 of its atom's shortest bond, so a change in that bond at the face changes the value by that alone.", "The cut parts a slightly buckled plane of atoms, and a face that ends in the whole plane can have very different values.", "The cut breaks 13.9 Na–O (2.39 to 3.10 Å), 9.3 La–O (2.50 Å) and 9.3 Ni–O (2.06 Å) bonds per nm², for the two new faces together.", "With a U, the d or f electrons at a face may have several states, and no other was sought.", "The slab is bare and stoichiometric. A learned potential (PET-OMat) chose its cut and starting positions, from which r²SCAN+U relaxed it, with its middle held. A reconstruction may have been missed.", "The remaining notes are on the crystal's structure and ground state.", "In our tests on oxides of divalent Mn or Ni, the gap in r²SCAN with a U was mostly too narrow, by up to 1.8 eV.", "With spin–orbit coupling a gap in r²SCAN+U is usually too narrow, so it needn't be nearer the real one than the gap without.", "r²SCAN+U can choose the wrong magnetic order, or give one to a crystal that really has none."], "caution": "The crystal's structure or ground state is in some doubt; see the notes after the results.", "values": {"surface_energy_J_per_m2": 1.2, "ionisation_energy_eV": 6.7, "electron_affinity_eV": 3.04, "ionisation_energy_hse06_eV": 7.32, "electron_affinity_hse06_eV": 2.81, "gap_at_face_eV": 2.66, "filled_surface_states_above_valence_top_eV": 0.23, "empty_surface_states_below_conduction_bottom_eV": 0.76, "tensile_surface_stress_averaged_over_directions_N_per_m": 0.0, "outer_atoms_move_out_from_slab_middle_A": {"O": -0.05}, "moment_within_spheres_of_topmost_atoms_μB": {"Ni": 1.59}, "their_moment_within_spheres_in_the_crystal_μB": {"Ni": 1.71}}, "structure": {"cell": {"a": 5.529, "b": 5.503, "c": 7.837, "beta": 90.24}, "sites": [["Na", "2e", 0.2344, 0.25, 0.5], ["La", "2e", 0.2513, 0.25, -0.0014], ["Ni", "2e", 0.7476, 0.25, 0.7471], ["W", "2e", 0.7503, 0.25, 0.2707], ["O", "2e", 0.6661, 0.25, 0.4933], ["O", "2e", 0.8235, 0.25, 0.0069], ["O", "4f", 0.0148, 0.5058, 0.7192], ["O", "4f", 0.4914, 0.51, 0.7998]], "relaxed_in": "r²SCAN+U (U = 2.4 eV on Ni and 3 eV on W)", "starting_structure": "a calculated one from the Open Quantum Materials Database", "slab": {"atoms": 120, "thickness_A": 16.6, "surface_cell": {"a": 5.5, "b": 15.67, "gamma": 90.0}}}, "ground_state": {"method": "r²SCAN+U", "program": "dft", "energy_above_hull_meV_per_atom": 0, "magnetic_order": "antiferromagnetic"}, "notes_on_the_results": {"notes": ["The values leave out spin–orbit coupling, which takes the crystal's gap from 3.65 to 3.54 eV, and can move both band edges.", "Another cut of this face gives 1.21 J/m².", "The remaining notes are on the crystal's structure and ground state.", "The ground state's band edges weren't searched for again with spin–orbit coupling, so its gap with that may be too wide."]}, "run_times": {"this_property": ["The learned potential PET-OMat, first guess at the structure, which DFT may not use (40 atoms): 8 s on 4 vCPUs (Intel Xeon).", "The learned potential PET-OMat, screening and relaxations of candidate slabs, 4 runs: from 5.0 min (at most 96 atoms, 1 face) to 16 min (at most 200 atoms, 9 faces) on 16 vCPUs (AMD EPYC), summing to 32 min.", "r²SCAN+U relaxation in a fixed cell, 8 runs (spin-polarised, cell with vacuum): from 89 s (80 atoms, 6 k-points, 6 steps) to 5.0 min (120 atoms, 6 k-points, 8 steps) on 16 vCPUs (AMD EPYC), summing to 21 min.", "r²SCAN+U single point, 15 runs (spin-polarised): from 18 s (40 atoms, 45 k-points) to 2.6 min (120 atoms, 8 k-points, cell with vacuum) on 16 vCPUs (AMD EPYC), summing to 19 min.", "r²SCAN+U single point with band energies, 6 runs (spin-polarised): from 12 s (40 atoms, 12 k-points, bands at 1 k-point) to 5.8 min (120 atoms, 8 k-points, bands at 18 k-points, cell with vacuum) on 16 vCPUs (AMD EPYC), summing to 21 min.", "HSE06 single point with band energies (40 atoms, 12 k-points, bands at 3 k-points, spin-polarised): 50 s on 16 vCPUs (AMD EPYC).", "HSE06 single point, 4 runs (80 atoms, spin-polarised, cell with vacuum): from 5.5 min (3 k-points) to 14 min (6 k-points) on 16 vCPUs (AMD EPYC), summing to 33 min.", "Together these used 34 vCPU-hours.", "These runs were for 4 cuts of its faces together."]}}